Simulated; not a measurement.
{"title": "HBr turning OH into H₂O, on bare rutile GeO₂(110) (after 1 HBr)", "sort": "an anion's removal by an acid", "process": "chemical etching, by neutral molecules or atoms in a vacuum, with no ions, light or solvent", "equation": "*Ge + *OH + HBr(g) → *Ge–Br + H₂O(g)", "notation": "A star marks an atom that is bound to the rest of the solid, a dot a dangling bond, and (g) one molecule or atom in the gas. A cation is written with every halogen that touches it, shared ones included, and without its other anions, so that isn't its valence.", "surface": "bare rutile GeO₂(110). The surface had already been through *Ge + *O + HBr(g) → *Ge–Br + *O–H. Each earlier step gave the lowest such product that a search found, whatever its barrier.", "molecules": ["HBr, hydrogen bromide"], "series": [{"series": "A molecule parts over two of the surface's atoms (the etchant: HBr; the proton's relay: none; the earlier steps: 1 × HBr on one anion; the atoms to which its halves are drawn: a cation and OH)", "what_changes": "the surface and its site", "here": "bare rutile GeO₂(110); Ge and OH"}, {"series": "A molecule parts over two of the surface's atoms (the etchant: HX; the proton's relay: none; the surface: bare rutile GeO₂(110); the earlier steps: 1 × HX on one O; the atoms to which its halves are drawn: Ge and OH)", "what_changes": "the halogen X", "here": "Br"}], "method": {"slab": "The slab was cut from the bulk crystal, with 4 trilayers, of which the lowest 2 are held. Its back is bare and relaxed. For this record DFT relaxed all but the 72 held atoms of the slab's 146 (Ge₄₈HO₉₆Br), in a periodic cell of 10.62 by 10.62 Å at 72° (1.07 nm²) that is 27.5 Å high. The cell's sides and the held atoms' places were set beforehand, with our DFT code, another plane-wave PAW code.", "dft": "Plane-wave PAW DFT in VASP 6.6.1, with a cutoff of 500 eV, the Γ point alone, Gaussian smearing of 0.01 eV and a dipole correction. Each gas is one molecule in a box, at the same cutoff. The PAW datasets are VASP's Br_GW, Ge_d, H_GW and O_GW_new, whose projectors are applied in real space on slabs. Structures were converged on r²SCAN+rVV10's own forces, to 0.03 eV/Å unless a doubt says otherwise, by our optimiser, in which a learned potential only chooses the next point. Each energy is then a single point from a fresh start, with its total moment held at a whole number. Where a closed shell on a slab had orbitals that polarise easily, or a narrow gap, a start with opposed moments was tried too, and a triplet if that won, if the gap was narrow or, in r²SCAN+rVV10, if one atom had filled and empty levels close together. A molecule with a small gap was tried at other total moments. Other methods began from r²SCAN+rVV10's moments, and on a slab kept an open shell's total. The lowest state is given, and that search can miss a lower one. The values in HSE06-D3(BJ), rev-vdW-DF2 and RPBE are such single points on r²SCAN+rVV10's structures, and not those methods' own minima or saddles. RPBE has no dispersion term, so can put a state that dispersion binds, as it does a large adsorbed molecule, far too high. Short launches in RPBE start each run, seed its spins, and print the charges of r²SCAN+rVV10's orbitals, which they then hold still. Their energies and forces, of which VASP can warn, aren't used. HSE06's exact exchange is on VASP's coarser grid (PRECFOCK = Fast), which by an estimate puts about 1% of such cases off by 0.02 to 0.05 eV, or over 10% of a small value.", "search": "Paths were searched with the potential PET-MAD (PET-MAD-S 1.6, learned from r²SCAN without spin), with D3(BJ) added. From 3 choices of reacting atoms it relaxed 97 poses with the bonds half made, tried to climb from 3 of them to saddles, and drove the bonds from 10 other starts, and found 4 paths, repeats included. The choices were of these sorts: over two bonded atoms; over two atoms that aren't bonded. 2 of the lowest paths were then tried in DFT. The record gives one that runs downhill from the gas if there is one, and otherwise the lowest, preferring those without side reactions. Each saddle has a negative curvature in DFT, and was followed down on both sides. A lower path, or another reaction altogether, may exist. Any barrier between the gas and the path's start wasn't searched for in DFT. Beside those counts, a second search from 23 new starts, with another learned potential, offered DFT one further path. The path that is given came from it. The lowest product was also sought by a second search, from new starts.", "zero_point_terms": "They are harmonic, from the vibrations of 19 atoms at and around the reacting bonds, with all the others held. DFT's are from central differences of 0.03 Å, which soften the turning of an X–H, so that a free H₂'s or HF's reads up to about 200i cm⁻¹. "}, "known_errors": ["This sort of step hasn't been checked against measurements. Where 17 saddles from the same search were set against experiments, mostly for small molecules on silicon and metals, r²SCAN+rVV10's energy from the gas was off by 0.38 eV on average (70% of their mean size), and too low in 16. These checks, and any counts of repeated searches, are from calculations in our DFT code, another code. The quickest 26 of 28 steps that were searched afresh in both codes had the same sort of outcome, though in one a search found only a part of the path. Their r²SCAN+rVV10 barriers and other energies differed by a mean 0.018 eV (under 2%), and by at most 0.05 eV but for two reaction energies (0.13 and 0.28 eV), whose searches probably found different products. The other 2 weren't compared.", "In a random 44 steps with a whole barrier, a harder search from another seed moved that by a mean 0.04 eV (3%), and lowered no highest saddle by over 0.05 eV, but in two it found only a barrier 0.3 or 0.5 eV (5 or 48%) higher. Of eight with a partial or stray path, it lowered one by 1.05 eV (75% of those barriers' mean). Of 11 with no barrier, it gave a saddle in one. ", "Energies are electronic ones, extrapolated to no smearing, with no zero-point, thermal or entropy terms and no spin–orbit coupling. They hold for this slab and coverage, and the slab's size wasn't varied for this case.", "A surface that earlier steps prepared may not be in its lowest form. "], "doubts": ["Binding on this face changes with the number of layers. On the bare slab, split water is bound about 0.1 eV (7%) more weakly than with five or six."], "reacting_bonds": {"mechanism_searched": "The molecule's Br goes to Ge. Its H goes to OH, which leaves as H₂O.", "site_and_mechanism": "over two atoms that aren't bonded", "bonds_to_form": ["Ge118–Br147", "O139–H148"], "bonds_to_break": ["Br147–H148"], "bonds_free_to_break_or_stay": ["O139–Ge121", "O139–Ge126"]}, "outcome": "One saddle was found on the path. The step's largest rise is from the path's end to the products apart.", "values": [{"quantity": "barrier", "definition": "The energy of the saddle less that of the path's start.", "eV": {"r²SCAN+rVV10": 0.05, "HSE06-D3(BJ)": 0.08, "rev-vdW-DF2": 0.06, "RPBE": 0.14}, "agreement": "The slab's 3 methods with dispersion span 0.03 eV.", "zero_point_term_to_add_eV": {"r²SCAN+rVV10": -0.04}}, {"quantity": "saddle's energy from the gas", "definition": "The energy of the saddle less that of the reactants apart. It's negative where the saddle lies below the gas's level.", "eV": {"r²SCAN+rVV10": -0.56, "HSE06-D3(BJ)": -0.54, "rev-vdW-DF2": -0.48, "RPBE": 0.22}, "agreement": "The slab's 3 methods with dispersion agree on the sign, and span 0.08 eV, or 14% of r²SCAN+rVV10's value. RPBE, without dispersion, has the opposite sign to r²SCAN+rVV10.", "zero_point_term_to_add_eV": {"r²SCAN+rVV10": 0.01}}, {"quantity": "reverse barrier", "definition": "The energy of the saddle less that of the path's end.", "eV": {"r²SCAN+rVV10": 0.2, "HSE06-D3(BJ)": 0.26, "rev-vdW-DF2": 0.17, "RPBE": 0.18}, "agreement": "The slab's 3 methods with dispersion span 0.09 eV, or 45% of r²SCAN+rVV10's value.", "zero_point_term_to_add_eV": {"r²SCAN+rVV10": -0.1}}, {"quantity": "largest rise", "definition": "Each method's own largest rise from one state to a later one, between the reactants and the products, among the states that it calculated. In r²SCAN+rVV10 it's from the path's end to the products apart. In r²SCAN+rVV10 its surface after the step lies 0.79 eV above the lowest product found, so a better way to the gas may need up to that much less.", "eV": {"r²SCAN+rVV10": 2.28, "HSE06-D3(BJ)": 2.07, "rev-vdW-DF2": 2.0, "RPBE": 1.2}, "agreement": "The slab's 3 methods with dispersion span 0.28 eV, or 12% of r²SCAN+rVV10's value.", "zero_point_term_to_add_eV": {"r²SCAN+rVV10": -0.09}}, {"quantity": "adsorption energy", "definition": "The energy of the path's start less that of the reactants apart. It's negative where the gas binds, before it reacts. Only places near the reacting sites were searched.", "eV": {"r²SCAN+rVV10": -0.61, "HSE06-D3(BJ)": -0.62, "rev-vdW-DF2": -0.54, "RPBE": 0.08}, "agreement": "The slab's 3 methods with dispersion agree on the sign, and span 0.08 eV, or 13% of r²SCAN+rVV10's value. RPBE, without dispersion, has the opposite sign to r²SCAN+rVV10.", "zero_point_term_to_add_eV": {"r²SCAN+rVV10": 0.05}}, {"quantity": "reaction energy", "definition": "The energy of the products apart less that of the reactants apart. It's negative where the step releases energy. The surface after was relaxed from this path's end, and may not be in its lowest form.", "eV": {"r²SCAN+rVV10": 1.53, "HSE06-D3(BJ)": 1.28, "rev-vdW-DF2": 1.34, "RPBE": 1.2}, "agreement": "The slab's 3 methods with dispersion agree on the sign, and span 0.25 eV, or 16% of r²SCAN+rVV10's value. RPBE, without dispersion, has the same sign as r²SCAN+rVV10.", "zero_point_term_to_add_eV": {"r²SCAN+rVV10": 0.03}}, {"quantity": "reaction energy to the lowest product found", "definition": "The same equation's energy, to the lowest product of a separate search over sites and conformers, which a learned potential proposed and DFT relaxed. No path to that product was calculated. This case's series take this value. Its route or site: over two bonded atoms. In it Ge121 is bonded to O140, O110, O133, O109, O130 and Br147; Ge126 is bonded to O144, O114, O138, O109, O129 and Br147; Br147 is bonded to Ge126 and Ge121.", "eV": {"r²SCAN+rVV10": 0.74, "HSE06-D3(BJ)": 0.51, "rev-vdW-DF2": 0.62, "RPBE": 0.72}, "agreement": "The slab's 3 methods with dispersion agree on the sign, and span 0.23 eV, or 31% of r²SCAN+rVV10's value. RPBE, without dispersion, has the same sign as r²SCAN+rVV10."}, {"quantity": "reaction energy before anything leaves", "definition": "The energy of the path's end less that of the reactants apart.", "eV": {"r²SCAN+rVV10": -0.75, "HSE06-D3(BJ)": -0.79, "rev-vdW-DF2": -0.65, "RPBE": 0.04}, "agreement": "The slab's 3 methods with dispersion agree on the sign, and span 0.14 eV, or 19% of r²SCAN+rVV10's value. RPBE, without dispersion, has the opposite sign to r²SCAN+rVV10.", "zero_point_term_to_add_eV": {"r²SCAN+rVV10": 0.12}}, {"quantity": "desorption energy of what leaves", "definition": "The energy of the products apart less that of the path's end. It includes the surface's relaxation afterwards, and no barrier to it was searched for. In r²SCAN+rVV10 its surface after the step lies 0.79 eV above the lowest product found, so a better way to the gas may need up to that much less.", "eV": {"r²SCAN+rVV10": 2.28, "HSE06-D3(BJ)": 2.07, "rev-vdW-DF2": 2.0, "RPBE": 1.15}, "agreement": "The slab's 3 methods with dispersion agree on the sign, and span 0.28 eV, or 12% of r²SCAN+rVV10's value. RPBE, without dispersion, has the same sign as r²SCAN+rVV10.", "zero_point_term_to_add_eV": {"r²SCAN+rVV10": -0.09}}], "rate_constants": {"about": "log₁₀ of rates in s⁻¹ over one saddle at one site, by harmonic transition-state theory. Each takes its method's energies, and r²SCAN+rVV10's quantum vibrations of the atoms that the zero-point terms cover, with those under 50 cm⁻¹ raised to that. The spread is that of the methods with dispersion. It isn't the whole error, since tunnelling, other paths, anharmonic motion and the other atoms' entropy are left out. None is given where a barrier is too low for the theory, or from a molecule that the method binds by under 3kT. They haven't been checked against measurements, and aren't rates of growth or etching.", "tables": [{"of": "From the path's start over the saddle. The molecule can desorb instead, so this doesn't rank gases by how readily they react. The products lie above this saddle, so the whole step can be far slower.", "rates": [{"celsius": 25, "log10_per_second": {"r²SCAN+rVV10": null, "HSE06-D3(BJ)": 11.3, "rev-vdW-DF2": null, "RPBE": null}}, {"celsius": 250, "log10_per_second": {"r²SCAN+rVV10": null, "HSE06-D3(BJ)": 11.5, "rev-vdW-DF2": null, "RPBE": null}}, {"celsius": 600, "log10_per_second": {"r²SCAN+rVV10": null, "HSE06-D3(BJ)": 11.6, "rev-vdW-DF2": null, "RPBE": null}}]}, {"of": "Backwards from the path's end over the saddle. The molecule can desorb instead, so this doesn't rank gases by how readily they react.", "rates": [{"celsius": 25, "log10_per_second": {"r²SCAN+rVV10": 10.9, "HSE06-D3(BJ)": 9.9, "rev-vdW-DF2": 11.3, "RPBE": 11.2}, "spread_in_decades": 1.4}, {"celsius": 250, "log10_per_second": {"r²SCAN+rVV10": 11.7, "HSE06-D3(BJ)": 11.1, "rev-vdW-DF2": 11.9, "RPBE": 11.8}, "spread_in_decades": 0.8}, {"celsius": 600, "log10_per_second": {"r²SCAN+rVV10": 12.1, "HSE06-D3(BJ)": 11.8, "rev-vdW-DF2": 12.3, "RPBE": 12.2}, "spread_in_decades": 0.5}]}]}, "states": {"about": "All of these are r²SCAN+rVV10's, unless a key names another method. An atom's number is its place in the cell, and a bonded neighbour is any atom within about 1.3 times the sum of the covalent radii, which at a saddle can be a mere contact. Energies count from the surface before the step, with any arriving gas far away. An imaginary wavenumber is from DFT's curvature along a direction that the optimiser's model gave, so its size is roughly a lower limit. Stiff vibrations are the harmonic ones above 1300 cm⁻¹, of the atoms around the reacting bonds alone. A slab's gap and edges are those of the whole thin slab at its k-points, surface states and underside included, so they aren't the material's own. Where a molecule has no bound empty level, its LUMO is a state of its box. The dipole is the whole cell's, and is positive where its positive end is on top. Bader's charges are from VASP's smooth valence density, in basins that critic2 found, and in tests lay up to 0.23 e from those of our DFT code (about 6% of Si's, and 10% of H's). ", "in_order": [{"state": "the surface before the step", "is": "a minimum", "lengths_Å": {"O139–Ge121": 1.93, "O139–Ge126": 1.93}, "stiff_vibrations_per_cm": [3312], "bonded_neighbours_Å": {"Ge118": "O106 1.79, O135 1.86, O136 1.86, O130 1.87, O129 1.87", "Ge121": "O140 1.79, O110 1.89, O133 1.90, O139 1.93, O109 1.94, O130 1.94", "Ge126": "O144 1.79, O114 1.90, O138 1.90, O139 1.93, O109 1.94, O129 1.94", "O139": "H146 0.99, Ge126 1.93, Ge121 1.93"}, "bader_charges_e": {"Ge118": 2.49, "Ge121": 2.55, "Ge126": 2.55, "O139": -1.3}, "gap_eV": {"r²SCAN+rVV10": 2.15, "HSE06-D3(BJ)": 3.07}, "band_edges_from_the_vacuum_eV": {"r²SCAN+rVV10": {"highest_filled": -7.97, "lowest_empty": -5.82}, "HSE06-D3(BJ)": {"highest_filled": -8.55, "lowest_empty": -5.48}}, "dipole_e_Å": 0.08}, {"state": "the arriving gas", "is": "a molecule of HBr", "lengths_Å": {"Br147–H148": 1.42}, "stiff_vibrations_per_cm": [2650], "bonded_neighbours_Å": {"Br147": "H148 1.42", "H148": "Br147 1.42"}, "bader_charges_e": {"Br147": -0.13, "H148": 0.13}, "homo_lumo_gap_eV": {"r²SCAN+rVV10": 6.77, "HSE06-D3(BJ)": 7.31}}, {"state": "the path's start", "is": "a minimum", "energy_eV": -0.61, "lengths_Å": {"Ge118–Br147": 2.83, "O139–H148": 2.12, "Br147–H148": 1.44, "O139–Ge121": 1.96, "O139–Ge126": 1.96}, "stiff_vibrations_per_cm": [2461, 3205], "bonded_neighbours_Å": {"Ge118": "O106 1.84, O135 1.86, O136 1.86, O129 1.88, O130 1.88, Br147 2.83", "Ge121": "O140 1.79, O110 1.88, O133 1.90, O130 1.93, O109 1.93, O139 1.96", "Ge126": "O144 1.79, O114 1.88, O138 1.90, O129 1.93, O109 1.93, O139 1.96", "O139": "H146 0.99, Ge126 1.96, Ge121 1.96", "Br147": "H148 1.44, Ge118 2.83", "H148": "Br147 1.44"}, "bader_charges_e": {"Ge118": 2.46, "Ge121": 2.55, "Ge126": 2.55, "O139": -1.29, "Br147": -0.11, "H148": 0.22, "sum over the atoms from the gas": 0.11}, "gap_eV": {"r²SCAN+rVV10": 2.26, "HSE06-D3(BJ)": 3.18}, "dipole_e_Å": 0.29}, {"state": "the saddle", "is": "a saddle", "energy_eV": -0.56, "lengths_Å": {"Ge118–Br147": 2.65, "O139–H148": 1.41, "Br147–H148": 1.59, "O139–Ge121": 2.03, "O139–Ge126": 2.03}, "angles_deg": {"H148–Br147–Ge118": 80, "Br147–H148–O139": 166, "Ge121–O139–H148": 111, "Ge126–O139–H148": 111}, "imaginary_wavenumber_per_cm": 284, "stiff_vibrations_per_cm": [3066], "bonded_neighbours_Å": {"Ge118": "O135 1.87, O136 1.87, O106 1.88, O129 1.90, O130 1.90, Br147 2.65", "Ge121": "O140 1.79, O110 1.86, O133 1.89, O130 1.91, O109 1.92, O139 2.03", "Ge126": "O144 1.79, O114 1.86, O138 1.89, O129 1.91, O109 1.92, O139 2.03", "O139": "H146 1.00, Ge121 2.03, Ge126 2.03", "Br147": "H148 1.59, Ge118 2.65", "H148": "Br147 1.59"}, "bader_charges_e": {"Ge118": 2.44, "Ge121": 2.55, "Ge126": 2.55, "O139": -1.28, "Br147": -0.32, "H148": 0.41}, "gap_eV": {"r²SCAN+rVV10": 2.27, "HSE06-D3(BJ)": 3.18}, "dipole_e_Å": 0.19}, {"state": "the path's end", "is": "a minimum", "energy_eV": -0.75, "lengths_Å": {"Ge118–Br147": 2.45, "O139–H148": 1.02, "Br147–H148": 2.09, "O139–Ge121": 2.15, "O139–Ge126": 2.15}, "stiff_vibrations_per_cm": [1517, 2662, 2730], "bonded_neighbours_Å": {"Ge118": "O135 1.88, O136 1.88, O129 1.91, O130 1.91, O106 1.97, Br147 2.45", "Ge121": "O140 1.79, O110 1.83, O130 1.89, O133 1.89, O109 1.91, O139 2.15", "Ge126": "O144 1.79, O114 1.83, O129 1.89, O138 1.89, O109 1.91, O139 2.15", "O139": "H148 1.02, H146 1.02, Ge121 2.15, Ge126 2.15", "Br147": "Ge118 2.45", "H148": "O139 1.02"}, "bader_charges_e": {"Ge118": 2.38, "Ge121": 2.54, "Ge126": 2.54, "O139": -1.34, "Br147": -0.47, "H148": 0.67}, "gap_eV": {"r²SCAN+rVV10": 2.34, "HSE06-D3(BJ)": 3.27}, "dipole_e_Å": 0.12}, {"state": "the surface after the step", "is": "a minimum", "lengths_Å": {"Ge118–Br147": 2.35}, "bonded_neighbours_Å": {"Ge118": "O136 1.89, O135 1.89, O130 1.93, O129 1.93, O106 2.05, Br147 2.35", "Ge121": "O140 1.77, O110 1.79, O109 1.86, O133 1.88, O130 1.89", "Ge126": "O144 1.77, O114 1.79, O109 1.86, O138 1.89, O129 1.89", "Br147": "Ge118 2.35"}, "bader_charges_e": {"Ge118": 2.33, "Ge121": 2.49, "Ge126": 2.49, "Br147": -0.44}, "gap_eV": {"r²SCAN+rVV10": 1.74, "HSE06-D3(BJ)": 2.66}, "band_edges_from_the_vacuum_eV": {"r²SCAN+rVV10": {"highest_filled": -8.03, "lowest_empty": -6.29}, "HSE06-D3(BJ)": {"highest_filled": -8.6, "lowest_empty": -5.94}}, "dipole_e_Å": -0.19}, {"state": "the leaving gas", "is": "a molecule of H₂O", "lengths_Å": {"O139–H148": 0.96}, "stiff_vibrations_per_cm": [1636, 3783, 3886], "bonded_neighbours_Å": {"O139": "H146 0.96, H148 0.96", "H148": "O139 0.96"}, "bader_charges_e": {"O139": -1.23, "H148": 0.62}, "homo_lumo_gap_eV": {"r²SCAN+rVV10": 7.2, "HSE06-D3(BJ)": 7.96}}]}, "structures": {"about": "Positions in Å of the reacting groups and the atoms that hold them, with the vacuum along +z. The minima and saddles are r²SCAN+rVV10's. The slab is periodic in its plane, so two bonded atoms may be printed a cell apart.", "the path's start": "O106 5.15 7.56 14.71; O109 3.35 10.06 15.53; O110 5.70 11.76 15.45; O114 0.99 8.36 15.45; Ge118 5.16 7.55 16.55; Ge121 4.56 10.97 16.72; Ge126 2.10 9.19 16.72; O129 3.29 7.68 16.74; O130 5.63 9.36 16.74; O133 3.42 12.49 16.66; O135 4.65 5.77 16.73; O136 7.01 7.48 16.73; O138 1.02 10.76 16.66; O139 3.34 10.07 17.96; O140 5.66 11.75 17.91; O144 1.02 8.40 17.91; H146 2.87 10.71 18.56; Br147 5.16 7.55 19.38; H148 4.32 8.72 19.26", "the saddle": "O106 5.16 7.55 14.73; O109 3.33 10.08 15.55; O110 5.70 11.79 15.44; O114 0.96 8.37 15.44; Ge118 5.15 7.56 16.61; Ge121 4.58 10.99 16.69; Ge126 2.07 9.18 16.69; O129 3.26 7.69 16.67; O130 5.63 9.40 16.67; O133 3.41 12.49 16.67; O135 4.63 5.78 16.76; O136 7.01 7.50 16.76; O138 1.02 10.76 16.67; O139 3.36 10.05 18.00; O140 5.65 11.75 17.90; O144 1.02 8.40 17.90; H146 2.89 10.70 18.61; Br147 4.94 7.85 19.23; H148 4.06 9.08 18.75", "the path's end": "O106 5.15 7.56 14.76; O109 3.33 10.08 15.58; O110 5.72 11.81 15.42; O114 0.94 8.36 15.42; Ge118 5.15 7.56 16.72; Ge121 4.62 11.01 16.64; Ge126 2.05 9.15 16.64; O129 3.24 7.69 16.66; O130 5.63 9.42 16.66; O133 3.42 12.48 16.67; O135 4.62 5.76 16.73; O136 7.03 7.50 16.73; O138 1.03 10.75 16.67; O139 3.33 10.08 18.09; O140 5.65 11.76 17.89; O144 1.01 8.40 17.89; H146 2.83 10.77 18.67; Br147 5.02 7.75 19.16; H148 3.83 9.40 18.67"}, "run_times": ["search for the lowest product with the learned potential PET-MAD and D3(BJ), 2 runs (146 to 148 atoms): 343 to 617 s each on 16 vCPUs (AMD EPYC).", "r²SCAN+rVV10 relaxation in VASP, with the learned potential PET-MAD choosing the steps, 8 runs (144 to 148 atoms): 805 to 2,470 s each on 32 vCPUs (AMD EPYC, Intel Xeon).", "r²SCAN+rVV10 single point in VASP, after a rough start in RPBE, 11 runs (144 to 148 atoms): 568 to 1,213 s each on 32 vCPUs (AMD EPYC).", "r²SCAN+rVV10 relaxation of a molecule in VASP, with the learned potential PET-MAD choosing the steps, 2 runs (2 to 3 atoms): 61 to 112 s each on 8 vCPUs (AMD EPYC, Intel Xeon).", "r²SCAN+rVV10 single point of a molecule in VASP, after a rough start in RPBE, 2 runs (2 to 3 atoms): 95 to 105 s each on 8 vCPUs (AMD EPYC).", "relaxations with the learned potential PET-MAD and D3(BJ), 2 runs (145 to 146 atoms): 213 to 221 s each on 8 vCPUs (Intel Xeon).", "search for the step's paths with the learned potential PET-MAD and D3(BJ) (148 atoms): 4,269 s on 16 vCPUs (AMD EPYC).", "starts for a second search with the learned potential PET-MAD and D3(BJ) (148 atoms): 249 s on 8 vCPUs (Intel Xeon).", "searches for saddles and their ends with a learned potential, and not DFT (148 atoms): 26 s on one shared H100.", "single points on a second search's paths with the learned potential PET-MAD and D3(BJ) (148 atoms): 86 s on 4 vCPUs (AMD EPYC).", "r²SCAN+rVV10 search for saddles and their ends in VASP, with the learned potential PET-MAD choosing the steps, 2 runs (148 atoms): 5,385 to 12,624 s each on 32 vCPUs (AMD EPYC).", "first guesses at the step's saddles with the learned potential PET-MAD and D3(BJ) (148 atoms): 330 s on 16 vCPUs (AMD EPYC).", "relaxations with a learned potential, and not DFT (145 atoms): 28 s on one shared H100.", "checks of the proposed structures with the learned potential PET-MAD and D3(BJ) (148 atoms): 44 s on 8 vCPUs (Intel Xeon).", "rev-vdW-DF2 single point in VASP, after a rough start in RPBE, 6 runs (145 to 148 atoms): 611 to 2,195 s each on 16 vCPUs (AMD EPYC, Intel Xeon).", "RPBE single point in VASP, after a rough start in RPBE, 6 runs (145 to 148 atoms): 585 to 743 s each on 16 vCPUs (AMD EPYC, Intel Xeon).", "HSE06-D3(BJ) single point in VASP, after a rough start in RPBE, 6 runs (145 to 148 atoms): 1,048 to 1,368 s each on 32 vCPUs (AMD EPYC, Intel Xeon).", "rev-vdW-DF2 single point of a molecule in VASP, after a rough start in RPBE, 2 runs (2 to 3 atoms): 32 to 42 s each on 8 vCPUs (AMD EPYC).", "RPBE single point of a molecule in VASP, after a rough start in RPBE, 2 runs (2 to 3 atoms): 15 to 25 s each on 8 vCPUs (AMD EPYC).", "HSE06-D3(BJ) single point of a molecule in VASP, after a rough start in RPBE, 2 runs (2 to 3 atoms): 23 to 35 s each on 8 vCPUs (AMD EPYC).", "r²SCAN+rVV10 force constants by finite differences in VASP, 5 runs (145 to 148 atoms): 18,216 to 33,610 s each on 32 vCPUs (AMD EPYC).", "r²SCAN+rVV10 force constants by finite differences in VASP, 2 runs (2 to 3 atoms): 238 to 367 s each on 8 vCPUs (AMD EPYC)."]}